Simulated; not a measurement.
{"molecule": "TaO2I", "what": "How iododioxotantalum ionises, takes up an electron and breaks into ions, in the gas", "formula": "IO2Ta", "about": "Each species is calculated as one molecule in vacuum, in its lowest form found. Molecules are chosen to fill series, and some have never been made.", "series": ["The ions of MO2I, in the gas", "The ions of TaO2X, in the gas", "The ions of TaOₙI, in the gas", "Ions by the loss of O from MO2I, in the gas", "Ions by the loss of O from TaO2X, in the gas", "Ions by the loss of I from MO2I, in the gas", "Ions by the loss of X from TaO2X, in the gas", "Ions by the loss of I from TaOₙI, in the gas"], "method": {"program": "PySCF 2.15.1, with density fitting. Our own code converges most of its orbitals, by direct minimisation, moves the atoms, and does some of its sums in a faster order.", "structures": "Relaxed in ωB97X-D3(BJ) and def2-TZVP (def2-SVP on C and H past 12 atoms), with core potentials beyond Kr, and with diffuse s and p functions for an anion. Differences of its forces gave the harmonic vibrations. Hirshfeld's charges and spins rest on spherical, spin-restricted Hartree–Fock atoms in their ground configurations, with fractional fillings.", "search": "A neutral's shapes, conformers and spins were searched with the learned potential OrbMol-v2, and then with DFT. Each ion was relaxed in its likely spins, first in def2-SVP, from the neutral's structure, from forms that the potential proposed and, with up to 8 atoms, from stretched and bent ones. It's the lowest form that any start reached, even if its bonds changed. Other isomers weren't searched for, and may lie lower.", "energies": "Differences of single points on those structures, with all electrons and scalar relativity (X2C), in x2c-TZVPPall with diffuse s, p and d functions (on H, x2c-TZVPall with a diffuse s). Each electronic state is the lowest found in ωB97X-D3(BJ), and the other methods start from it. Open shells are unrestricted, and so is a singlet where that was found to lower it. The main method is ωB97M-V, whose VV10 term is added after convergence, and B2GP-PLYP is a double hybrid. Each species has the spin that is lowest in ωB97M-V, unless all three other functionals put another lower. PBE0, and r²SCAN more so, tend to spread a hole or an extra electron too widely, which makes such ions too stable. An anion counts only if it holds its electron, in ωB97M-V and at its own structure, since the energy of one that doesn't depends on the basis.", "CCSD(T)": "On BHandHLYP's determinant of the same state, in x2c-QZVPPall with diffuse s to f functions (on H, x2c-TZVPPall with diffuse s and p). The empty orbitals are cut to the natural ones with fillings over about 10⁻⁴, and MP2 adds the rest. The valence is correlated, with the outer core of groups 1 to 12 and the filled d shell of groups 13 and 14. It isn't extrapolated to a complete basis.", "shared_terms": "Every method's value includes the same spin–orbit shift, from two-component X2C with Boettger's screening, in a split-valence basis, with 30% exact and 70% non-collinear Slater exchange, whose spin part is scaled where a transition metal's spin would otherwise change. In tests that scaling itself lowered a state by up to 0.14 eV (2% of an ionisation energy), and which states had it isn't recorded. The shift can also miss much of a degenerate level's lowering, which matters most in small radicals of heavy metals. Adiabatic values and thresholds are for 0 K, with the same unscaled zero-point energies. Vertical ones have none. An affinity is positive where the anion lies below the neutral."}, "checks_against_measurements": ["On 24 measured vertical ionisation energies of transition metals' compounds (d⁰ and d¹⁰ halides and oxides, metallocenes and two carbonyls), ωB97M-V is off by a mean of 0.22 eV (2.3%), which passes the limit of 5% that was set beforehand, as do its trends. It had no case like this one, so this counts as unchecked.", "On 23 measured adiabatic ionisation energies of transition metals' compounds (small oxides, carbonyls, Cp compounds and three monofluorides), ωB97M-V is off by a mean of 0.22 eV (2.9%), which passes the limit of 5% that was set beforehand, as do its trends. It had no case like this one, so this counts as unchecked.", "On 36 measured adiabatic electron affinities of transition metals' compounds (mostly oxides and carbonyls, with only two halides), ωB97M-V is off by a mean of 0.20 eV (9.8%), which passes the limit of 12% that was set beforehand, as do its trends. It had no case like this one, so this counts as unchecked.", "On 14 measured vertical detachment energies (two thirds of them of metal halides' closed-shell anions), ωB97M-V is off by a mean of 0.13 eV (2.7%), but that is too few to judge. It gave no value for 1 more. Its mean signed error is -2.0%, and its largest is 0.22 eV. Its differences between related molecules are 17% off, and 5 of the 5 that are clearly not zero have the right sign. The other methods' mean errors are PBE0-D3(BJ) 11.1% on 14, r²SCAN-D4 15.0% on 14, B2GP-PLYP-D3(BJ) 5.4% on 14, CCSD(T) 1.2% on 14.", "On 16 measured thresholds of dissociative ionisation (of halomethanes, three hydrides and three carbonyls), ωB97M-V is off by a mean of 0.25 eV (2.1%), which passes the limit of 3% that was set beforehand, as do its trends. It had no case like this one, so this counts as unchecked.", "Vertical affinities and the other thresholds have no check of their own."], "check_of_the_search": "120 of these molecules, of up to 25 atoms, were drawn at random and calculated again from other starts, with twice the search. Of 63 main-group ones, 59 kept their ionisation energies and adiabatic affinity within 0.05 eV (about 0.5% of an ionisation energy), and in 1 a value changed by over 0.2 eV or only one search found the ion. Of 57 with a transition metal, 54 kept their ionisation energies and adiabatic affinity within 0.05 eV (about 0.5% of an ionisation energy), and in none a value changed by over 0.2 eV or only one search found the ion.", "check_in_a_second_code": "Psi4 1.11 repeated ωB97M-V's single points for 56 small molecules drawn at random, from its own first guess and with no search for the electronic state. Of 99 adiabatic ionisation energies and affinities, 88 agree within 0.02 eV (about 0.2% of an ionisation energy, or 1% of an affinity), and 9 differ by over 0.1 eV. In 8 of those Psi4's total energies are the higher, as they would be if it stopped in a higher state. The median difference is 0.3 meV. ", "doubts": ["ωB97X-D3(BJ)'s bonds from iodine to heavy atoms are often 1 to 2% shorter than PBE0-D3(BJ)'s, and probably too short and stiff. We estimate that this lowers every method's vertical affinity and detachment energy by about 0.05 eV for each iodine, and by up to 0.3 eV (10 to 17%) in SnI4.", "Some of these results are doubtful; see the notes after them."], "ionisation": {"vertical_ionisation_energy": {"eV": {"ωB97M-V": 10.2, "PBE0-D3(BJ)": 10.03, "r²SCAN-D4": 9.81, "B2GP-PLYP-D3(BJ)": 10.07, "CCSD(T)": 10.12}, "agreement": "They agree on its sign, and span 0.39 eV (4% of ωB97M-V's).", "of_which_eV": {"spin–orbit": -0.16}}, "adiabatic_ionisation_energy": {"eV": {"ωB97M-V": 9.81, "PBE0-D3(BJ)": 9.74, "r²SCAN-D4": 9.67, "B2GP-PLYP-D3(BJ)": 9.75, "CCSD(T)": 9.76}, "agreement": "They agree on its sign, and span 0.14 eV (1% of ωB97M-V's).", "of_which_eV": {"zero-point": 0.0, "spin–orbit": -0.17}}, "the_ion's_relaxation_from_the_neutral's_structure_in_ωB97M-V_eV": -0.37, "the_orbital_that_is_emptied_in_ωB97M-V": {"percent_on": {"I 5p": 89, "O 2p": 10}, "rms_radius_Å": 1.7, "without_that_electron_it_is_a": "doublet"}}, "attachment": {"vertical_electron_affinity": {"eV": {"ωB97M-V": 2.63, "PBE0-D3(BJ)": 2.62, "r²SCAN-D4": 2.62, "B2GP-PLYP-D3(BJ)": 2.49, "CCSD(T)": 2.57}, "agreement": "They agree on its sign, and span 0.14 eV (5% of ωB97M-V's).", "of_which_eV": {"spin–orbit": 0.0}}, "adiabatic_electron_affinity": {"eV": {"ωB97M-V": 2.82, "PBE0-D3(BJ)": 2.77, "r²SCAN-D4": 2.79, "B2GP-PLYP-D3(BJ)": 2.68, "CCSD(T)": 2.79}, "agreement": "They agree on its sign, and span 0.14 eV (5% of ωB97M-V's).", "of_which_eV": {"zero-point": 0.02, "spin–orbit": -0.02}}, "anion's_vertical_detachment_energy": {"eV": {"ωB97M-V": 2.98, "PBE0-D3(BJ)": 2.98, "r²SCAN-D4": 2.99, "B2GP-PLYP-D3(BJ)": 2.81, "CCSD(T)": 2.88}, "agreement": "They agree on its sign, and span 0.18 eV (6% of ωB97M-V's).", "of_which_eV": {"spin–orbit": 0.0}}, "the_ion's_relaxation_from_the_neutral's_structure_in_ωB97M-V_eV": -0.19, "the_extra_electron's_orbital_in_the_relaxed_anion_in_ωB97M-V": {"percent_on": {"Ta 5d": 53, "Ta 6s": 35, "O 2p": 4, "beyond the free atoms' filled and partly filled shells": 6}, "rms_radius_Å": 1.7, "without_that_electron_it_is_a": "singlet"}}, "breaking": {"a_threshold_is": "The least energy that an electron has to bring, for two parts at rest in their lowest forms. An ion can appear later than that, since no barrier or rate of breaking is calculated, and attachment happens only at the molecule's resonances, which aren't calculated either. A negative threshold means that the step gives out energy. To break a bond into neutrals or an ion pair, an electron usually has to excite the molecule first, which can take several eV more than the energy given. Only the breaks that are listed were calculated, and another, such as one within a ligand or the loss of H2 or HX, may need less.", "breaks": [{"parts": [{"species": "TaOI", "name": "iodooxotantalum", "spins": {"TaOI": "triplet", "TaOI⁺": "doublet", "TaOI⁻": "doublet"}, "in_ωB97M-V_eV": {"adiabatic ionisation energy": 7.74, "adiabatic electron affinity": 2.0}}, {"species": "O", "name": "oxygen atom", "spins": {"O": "triplet", "O⁺": "quartet", "O⁻": "doublet"}, "in_ωB97M-V_eV": {"adiabatic ionisation energy": 13.79, "adiabatic electron affinity": 1.47}}], "thresholds": [{"bond dissociation energy at 0 K": "TaO2I → TaOI + O", "eV": {"ωB97M-V": 6.94, "PBE0-D3(BJ)": 6.82, "r²SCAN-D4": 7.08, "B2GP-PLYP-D3(BJ)": 7.15, "CCSD(T)": 7.08}, "agreement": "They agree on its sign, and span 0.33 eV (5% of ωB97M-V's).", "of_which_eV": {"zero-point": -0.09, "spin–orbit": -0.05}}, {"dissociative ionisation": "e⁻ + TaO2I → TaOI⁺ + O + 2 e⁻", "eV": {"ωB97M-V": 14.68, "PBE0-D3(BJ)": 14.52, "r²SCAN-D4": 14.76, "B2GP-PLYP-D3(BJ)": 14.7, "CCSD(T)": 14.7}, "agreement": "They agree on its sign, and span 0.24 eV (2% of ωB97M-V's).", "of_which_eV": {"zero-point": -0.08, "spin–orbit": 0.01}, "dissociation_energy_of_TaO2I⁺_into_these_in_ωB97M-V_eV": 4.87}, {"dissociative ionisation": "e⁻ + TaO2I → TaOI + O⁺ + 2 e⁻", "eV": {"ωB97M-V": 20.73, "PBE0-D3(BJ)": 20.65, "r²SCAN-D4": 20.77, "B2GP-PLYP-D3(BJ)": 20.8, "CCSD(T)": 20.58}, "agreement": "They agree on its sign, and span 0.22 eV (1% of ωB97M-V's).", "of_which_eV": {"zero-point": -0.09, "spin–orbit": -0.05}, "dissociation_energy_of_TaO2I⁺_into_these_in_ωB97M-V_eV": 10.91}, {"dissociative attachment": "e⁻ + TaO2I → TaOI⁻ + O", "eV": {"ωB97M-V": 4.94, "PBE0-D3(BJ)": 5.04, "r²SCAN-D4": 5.25, "B2GP-PLYP-D3(BJ)": 5.27, "CCSD(T)": 5.03}, "agreement": "They agree on its sign, and span 0.33 eV (7% of ωB97M-V's).", "of_which_eV": {"zero-point": -0.1, "spin–orbit": -0.13}, "dissociation_energy_of_TaO2I⁻_into_these_in_ωB97M-V_eV": 7.76}, {"dissociative attachment": "e⁻ + TaO2I → TaOI + O⁻", "eV": {"ωB97M-V": 5.47, "PBE0-D3(BJ)": 5.45, "r²SCAN-D4": 5.59, "B2GP-PLYP-D3(BJ)": 5.77, "CCSD(T)": 5.69}, "agreement": "They agree on its sign, and span 0.32 eV (6% of ωB97M-V's).", "of_which_eV": {"zero-point": -0.09, "spin–orbit": -0.05}, "dissociation_energy_of_TaO2I⁻_into_these_in_ωB97M-V_eV": 8.29}, {"ion pair": "e⁻ + TaO2I → TaOI⁺ + O⁻ + e⁻", "eV": {"ωB97M-V": 13.21, "PBE0-D3(BJ)": 13.15, "r²SCAN-D4": 13.27, "B2GP-PLYP-D3(BJ)": 13.33, "CCSD(T)": 13.3}, "agreement": "They agree on its sign, and span 0.18 eV (1% of ωB97M-V's).", "of_which_eV": {"zero-point": -0.08, "spin–orbit": 0.01}}]}, {"parts": [{"species": "TaO2", "name": "tantalum dioxide", "spins": {"TaO2": "doublet", "TaO2⁺": "singlet", "TaO2⁻": "singlet"}, "in_ωB97M-V_eV": {"adiabatic ionisation energy": 8.6, "adiabatic electron affinity": 2.3}}, {"species": "I", "name": "iodine atom", "spins": {"I": "doublet", "I⁺": "triplet", "I⁻": "singlet"}, "in_ωB97M-V_eV": {"adiabatic ionisation energy": 10.32, "adiabatic electron affinity": 2.92}}], "thresholds": [{"bond dissociation energy at 0 K": "TaO2I → TaO2 + I", "eV": {"ωB97M-V": 3.17, "PBE0-D3(BJ)": 3.18, "r²SCAN-D4": 3.19, "B2GP-PLYP-D3(BJ)": 3.3, "CCSD(T)": 3.15}, "agreement": "They agree on its sign, and span 0.15 eV (5% of ωB97M-V's).", "of_which_eV": {"zero-point": -0.03, "spin–orbit": -0.26}}, {"dissociative ionisation": "e⁻ + TaO2I → TaO2⁺ + I + 2 e⁻", "eV": {"ωB97M-V": 11.77, "PBE0-D3(BJ)": 11.89, "r²SCAN-D4": 11.93, "B2GP-PLYP-D3(BJ)": 11.86, "CCSD(T)": 11.7}, "agreement": "They agree on its sign, and span 0.23 eV (2% of ωB97M-V's).", "of_which_eV": {"zero-point": -0.02, "spin–orbit": -0.27}, "dissociation_energy_of_TaO2I⁺_into_these_in_ωB97M-V_eV": 1.96}, {"dissociative ionisation": "e⁻ + TaO2I → TaO2 + I⁺ + 2 e⁻", "eV": {"ωB97M-V": 13.5, "PBE0-D3(BJ)": 13.54, "r²SCAN-D4": 13.58, "B2GP-PLYP-D3(BJ)": 13.56, "CCSD(T)": 13.41}, "agreement": "They agree on its sign, and span 0.17 eV (1% of ωB97M-V's).", "of_which_eV": {"zero-point": -0.03, "spin–orbit": -0.47}, "dissociation_energy_of_TaO2I⁺_into_these_in_ωB97M-V_eV": 3.68}, {"dissociative attachment": "e⁻ + TaO2I → TaO2⁻ + I", "eV": {"ωB97M-V": 0.87, "PBE0-D3(BJ)": 1.11, "r²SCAN-D4": 1.28, "B2GP-PLYP-D3(BJ)": 1.15, "CCSD(T)": 0.74}, "agreement": "They agree on its sign, and span 0.54 eV (62% of ωB97M-V's).", "of_which_eV": {"zero-point": -0.04, "spin–orbit": -0.25}, "dissociation_energy_of_TaO2I⁻_into_these_in_ωB97M-V_eV": 3.68}, {"dissociative attachment": "e⁻ + TaO2I → TaO2 + I⁻", "eV": {"ωB97M-V": 0.25, "PBE0-D3(BJ)": 0.21, "r²SCAN-D4": 0.19, "B2GP-PLYP-D3(BJ)": 0.38, "CCSD(T)": 0.21}, "agreement": "They agree on its sign, and span 0.19 eV (76% of ωB97M-V's).", "of_which_eV": {"zero-point": -0.03, "spin–orbit": 0.04}, "dissociation_energy_of_TaO2I⁻_into_these_in_ωB97M-V_eV": 3.06}, {"ion pair": "e⁻ + TaO2I → TaO2⁺ + I⁻ + e⁻", "eV": {"ωB97M-V": 8.85, "PBE0-D3(BJ)": 8.92, "r²SCAN-D4": 8.93, "B2GP-PLYP-D3(BJ)": 8.94, "CCSD(T)": 8.76}, "agreement": "They agree on its sign, and span 0.18 eV (2% of ωB97M-V's).", "of_which_eV": {"zero-point": -0.02, "spin–orbit": 0.03}}]}], "notes": ["In ωB97M-V the lowest dissociative ionisation here is e⁻ + TaO2I → TaO2⁺ + I + 2 e⁻, at 11.77 eV. It's the lowest in the other methods too.", "In ωB97M-V the lowest dissociative attachment here is e⁻ + TaO2I → TaO2 + I⁻, at 0.25 eV. It's the lowest in the other methods too."]}, "structures": [{"species": "TaO2I", "spin": "singlet", "starts_relaxed": {"by the learned potential": 16, "by DFT": 5}, "in_ωB97X-D3(BJ)": {"parts": [{"part": "Ta", "count": 1, "Hirshfeld_charge_e": 0.9}, {"part": "O", "count": 2, "distances_Å": {"Ta–O": 1.721}, "Hirshfeld_charge_e": -0.4}, {"part": "I", "count": 1, "distances_Å": {"Ta–I": 2.643}, "Hirshfeld_charge_e": -0.1}], "angles_degrees": {"I–Ta–O": [113], "O–Ta–O": [108]}, "zero_point_energy_eV": 0.176, "harmonic_wavenumbers_cm⁻¹": "121 146 220 346 969 1032", "atoms_Å": "Ta 0.000 0.000 0.000; O 1.244 -0.882 -0.797; O 0.486 1.650 0.057; I -0.569 -0.972 2.391"}}, {"species": "TaO2I⁺", "spin": "doublet", "⟨S²⟩_in_ωB97M-V": 0.76, "starts_relaxed": {"by the learned potential": 20, "by DFT": 9}, "in_ωB97X-D3(BJ)": {"parts": [{"part": "Ta", "count": 1, "Hirshfeld_charge_e": 1.09, "Hirshfeld_spin": -0.03}, {"part": "O", "count": 1, "distances_Å": {"Ta–O": 1.721}, "Hirshfeld_charge_e": -0.3, "Hirshfeld_spin": 0.16}, {"part": "O", "count": 1, "distances_Å": {"Ta–O": 1.696}, "Hirshfeld_charge_e": -0.31, "Hirshfeld_spin": 0.0}, {"part": "I", "count": 1, "distances_Å": {"Ta–I": 2.704}, "Hirshfeld_charge_e": 0.51, "Hirshfeld_spin": 0.87}], "angles_degrees": {"I–Ta–O": [83, 104], "O–Ta–O": [105]}, "zero_point_energy_eV": 0.173, "harmonic_wavenumbers_cm⁻¹": "98 139 197 350 944 1063", "atoms_Å": "Ta 0.000 0.000 0.000; O -0.246 -1.599 -0.586; O 0.114 0.973 -1.385; I 2.523 -0.888 0.399"}}, {"species": "TaO2I⁻", "spin": "doublet", "⟨S²⟩_in_ωB97M-V": 0.75, "starts_relaxed": {"by the learned potential": 20, "by DFT": 8}, "in_ωB97X-D3(BJ)": {"parts": [{"part": "Ta", "count": 1, "Hirshfeld_charge_e": 0.37, "Hirshfeld_spin": 0.97}, {"part": "O", "count": 2, "distances_Å": {"Ta–O": 1.759}, "Hirshfeld_charge_e": -0.52, "Hirshfeld_spin": 0.0}, {"part": "I", "count": 1, "distances_Å": {"Ta–I": 2.746}, "Hirshfeld_charge_e": -0.32, "Hirshfeld_spin": 0.03}], "angles_degrees": {"I–Ta–O": [119], "O–Ta–O": [112]}, "zero_point_energy_eV": 0.157, "harmonic_wavenumbers_cm⁻¹": "76 115 172 311 893 959", "atoms_Å": "Ta 0.000 0.000 0.000; O 1.106 -0.923 -1.009; O 0.303 1.729 -0.108; I -0.802 -1.061 2.403"}}], "notes_on_the_results": {"doubts": ["The spin–orbit shift, which is only rough for a transition metal's ions, is 0.47 eV for e⁻ + TaO2I → TaO2 + I⁺ + 2 e⁻.", "The singlet of TaOI lies too close to its triplet to be sure of its spin."]}, "run_times": ["search over shapes, conformers and spins, with the learned potential OrbMol-v2, 3 runs (3 to 4 atoms): 12 to 13 s each on 4 vCPUs (AMD EPYC).", "ωB97X-D3(BJ) relaxations of a neutral species, with its vibrations, and its single points in four functionals and with spin–orbit coupling, and its ions at that structure, its Hartree–Fock orbitals and its dipole in small fields, in PySCF (4 atoms): 681 s on 8 vCPUs (AMD EPYC).", "CCSD(T) in a quadruple-zeta basis, in PySCF, 12 runs (3 to 4 atoms): 43 to 859 s each on 8 vCPUs (AMD EPYC).", "search over the ions' shapes, conformers and spins, with the learned potential OrbMol-v2, 3 runs (3 to 4 atoms): 19 to 24 s each on 4 vCPUs (AMD EPYC).", "ωB97X-D3(BJ) relaxations of a cation, with its vibrations, and its single points in four functionals and with spin–orbit coupling, in PySCF (4 atoms): 503 s on 8 vCPUs (AMD EPYC).", "ωB97X-D3(BJ) relaxations of an anion, with its vibrations, and its single points in four functionals and with spin–orbit coupling, in PySCF (4 atoms): 354 s on 8 vCPUs (AMD EPYC).", "ωB97X-D3(BJ) relaxations of a neutral species, with its vibrations, and its single points in four functionals and with spin–orbit coupling, and its ions at that structure, its Hartree–Fock orbitals and its dipole in small fields, in PySCF, 4 runs (1 to 3 atoms): 36 to 987 s each on 4 vCPUs (AMD EPYC).", "ωB97X-D3(BJ) relaxations of a cation, with its vibrations, and its single points in four functionals and with spin–orbit coupling, in PySCF, 4 runs (1 to 3 atoms): 7 to 316 s each on 4 vCPUs (AMD EPYC).", "ωB97X-D3(BJ) relaxations of an anion, with its vibrations, and its single points in four functionals and with spin–orbit coupling, in PySCF, 4 runs (1 to 3 atoms): 10 to 1,020 s each on 4 vCPUs (AMD EPYC).", "CCSD(T) in a quadruple-zeta basis, in PySCF, 6 runs (1 atoms): 5 to 45 s each on 4 vCPUs (AMD EPYC)."]}